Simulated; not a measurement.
{"formula": "BaSrTiO4", "space_group": "I4mm", "property": "phonon spectrum", "method": {"name": "harmonic phonons by finite displacements in r²SCAN", "program": "The DFT code for the forces and phonopy 4.13 for the interpolation, with our own scripts for the force constants and sums", "known_error": "In our tests of r²SCAN on insulators without moments, the highest optical frequency at Γ, without any longitudinal shift, was typically 1.3% from the measured one (91 crystals) and the entropy at 298 K 1.2% (62), with nine in ten within about 6 and 4%, but one soft polar mode was 30% too low."}, "notes": ["The force constants are from frozen waves at 10 distinct wavevectors, on a superlattice that is at least 11 Å across.", "The LO–TO splitting is from Born charges and ε∞ found by perturbation theory with r²SCAN.", "The optical frequencies at Γ are without the shift of the longitudinal modes.", "The sums over the modes are given whether or not the crystal survives to each temperature, and leave out anharmonicity and thermal expansion.", "An instability between the calculated wavevectors could be missed, as could a weak one to a uniform strain.", "The Debye temperature is that of a Debye spectrum with the same mean frequency, and can lie far from the usual one, which rests on the sound waves.", "The dispersion's lines are in the reciprocal axes of the conventional cell, and run from Γ up to the wave that doubles the primitive cell. A point with * is interpolated, which is least sure for the lowest branches, and can make a real mode imaginary. At ζ = 0 the longitudinal modes have their shift for that direction.", "Wavevectors q are in the reciprocal axes of the conventional cell.", "The remaining notes are on the crystal's structure and ground state.", "The gap in r²SCAN is typically 20 to 30% too narrow, by our tests."], "values": {"has_imaginary_modes": false, "highest_frequency_cm-1": 769, "optical_frequencies_at_gamma_cm-1": [48, 48, 111, 111, 165, 165, 169, 195, 246, 246, 286, 286, 325, 332, 473, 502, 502, 551], "highest_longitudinal_frequency_at_gamma_cm-1": 656, "frequencies_at_zone_boundary_cm-1": {"q = (0, 0, 1)": [41, 41, 62, 62, 102, 102, 119, 151, 165, 165, 204, 253, 253, 280, 280, 324, 436, 502, 502, 555, 639], "q = (1/2, 0, 1/2)": [85, 95, 100, 107, 113, 126, 158, 171, 179, 222, 283, 300, 302, 347, 363, 404, 437, 461, 478, 530, 715], "q = (1/2, 1/2, 0)": [93, 94, 118, 120, 123, 144, 160, 172, 195, 243, 264, 294, 334, 411, 414, 435, 444, 446, 472, 478, 769]}, "dispersion_cm-1": {"(ζ, 0, 0)": {"ζ = 0": [0, 0, 0, 48, 108, 111, 165, 165, 169, 195, 237, 246, 283, 286, 325, 332, 460, 473, 502, 551, 655], "ζ = 1/4*": [69, 69, 95, 101, 114, 117, 140, 166, 183, 226, 256, 282, 285, 302, 332, 374, 453, 476, 493, 524, 706], "ζ = 1/2": [84, 95, 100, 107, 117, 125, 157, 171, 173, 224, 293, 301, 303, 347, 352, 406, 439, 461, 478, 529, 715], "ζ = 3/4*": [72, 82, 89, 99, 133, 137, 150, 164, 167, 228, 247, 279, 284, 303, 334, 366, 432, 485, 493, 537, 691], "ζ = 1": [41, 41, 62, 62, 102, 102, 119, 151, 165, 165, 204, 253, 253, 280, 280, 324, 436, 502, 502, 555, 639]}, "(ζ, ζ, 0)": {"ζ = 0": [0, 0, 0, 48, 108, 111, 165, 165, 169, 195, 237, 246, 283, 286, 325, 332, 460, 473, 502, 551, 655], "ζ = 1/8*": [47, 49, 86, 101, 105, 140, 145, 189, 201, 208, 241, 265, 265, 304, 330, 354, 458, 472, 501, 529, 687], "ζ = 1/4": [78, 79, 100, 110, 114, 140, 180, 182, 225, 247, 252, 302, 315, 328, 345, 387, 439, 470, 494, 506, 733], "ζ = 3/8*": [91, 95, 113, 116, 116, 141, 173, 192, 199, 240, 270, 298, 329, 403, 405, 411, 419, 453, 482, 492, 760], "ζ = 1/2": [93, 94, 118, 120, 123, 144, 160, 172, 195, 243, 264, 294, 334, 411, 414, 435, 444, 446, 472, 478, 769]}, "(0, 0, ζ)": {"ζ = 0": [0, 0, 0, 48, 48, 111, 111, 165, 165, 173, 226, 246, 246, 286, 286, 325, 463, 502, 502, 525, 656], "ζ = 1/4*": [18, 18, 38, 49, 49, 111, 111, 165, 165, 171, 224, 247, 247, 285, 285, 325, 458, 502, 502, 530, 654], "ζ = 1/2": [33, 33, 52, 52, 74, 108, 108, 165, 165, 165, 217, 249, 249, 284, 284, 325, 448, 502, 502, 541, 648], "ζ = 3/4*": [40, 40, 58, 58, 104, 104, 104, 157, 165, 165, 208, 251, 251, 281, 281, 324, 440, 502, 502, 551, 642], "ζ = 1": [41, 41, 62, 62, 102, 102, 119, 151, 165, 165, 204, 253, 253, 280, 280, 324, 436, 502, 502, 555, 639]}}, "density_of_states": {"bin_width_cm-1": 40, "percent_of_modes": [0, 3, 18, 9, 11, 6, 9, 8, 6, 4, 7, 7, 7, 2, 0, 0, 1, 2, 2, 0]}, "mean_frequency_cm-1": 284, "mean_frequency_by_element_cm-1": {"Ba": 119, "Sr": 125, "Ti": 298, "O": 362}, "debye_temperature_of_the_mean_frequency_K": 545, "widest_gap_cm-1": 75, "branch_groups": [{"branches": 20, "range_cm-1": [0, 564], "kinetic_energy_percent": {"O": 55, "Ba": 15, "Sr": 15, "Ti": 15}}, {"branches": 1, "range_cm-1": [639, 769], "kinetic_energy_percent": {"O": 94}}], "zero_point_energy_meV_per_atom": 52.9, "vibrational_free_energy_meV_per_atom": {"50 K": 53, "100 K": 50, "200 K": 38, "298 K": 17, "600 K": -85, "1000 K": -279}, "vibrational_entropy_J_per_K_mol_atoms": {"50 K": 1.9, "100 K": 6.8, "200 K": 16.5, "298 K": 24.2, "600 K": 40.0, "1000 K": 52.3}, "isochoric_heat_capacity_J_per_K_mol_atoms": {"50 K": 4.3, "100 K": 10.4, "200 K": 17.6, "298 K": 20.8, "600 K": 23.7, "1000 K": 24.5}, "isochoric_specific_heat_at_298_K_J_per_g_K": 0.432, "mean_on_site_force_constant_N_per_m": {"Ba": 137, "Sr": 99, "Ti": 303, "O": 147}, "rms_displacement_along_one_axis_at_298_K_Å": {"Ba": 0.073, "Sr": 0.088, "Ti": 0.071, "O": 0.091}, "rms_displacement_along_one_axis_at_0_K_Å": {"Ba": 0.034, "Sr": 0.042, "Ti": 0.04, "O": 0.061}, "rms_displacement_by_axis_at_298_K_Å": {"Ba": {"c": 0.067, "perpendicular to c": 0.076}, "Sr": {"c": 0.077, "perpendicular to c": 0.093}, "Ti": {"c": 0.071, "perpendicular to c": 0.07}, "O": {"c": 0.085, "perpendicular to c": 0.094}}}, "measured": ["Measured on BaSrTiO4 (phase not stated): standard entropy 45.8 cal/(mol K) (298.16 K, equimolar solid solution of Ba2TiO4 and Sr2TiO4, low-temperature calorimetry).", "Measured on BaSrTiO4 (phase not stated): standard entropy 191.6 J/(mol K)."], "structure": {"cell": {"a": 3.95, "c": 13}, "sites": [["Ba", "2a", 0, 0, 0], ["Sr", "2a", 0, 0, 0.2888], ["Ti", "2a", 0, 0, 0.6498], ["O", "2a", 0, 0, 0.4952], ["O", "2a", 0, 0, 0.8003], ["O", "4b", 0, 0.5, 0.1524]], "relaxed_in": "r²SCAN", "starting_structure": "a calculated one from the Alexandria database"}, "ground_state": {"method": "r²SCAN", "program": "dft", "energy_above_hull_meV_per_atom": 24, "magnetic_order": "none"}, "notes_on_the_results": {"notes": ["The zone's boundary is listed only where a wave doubles the cell. The softest mode there has 42% of its kinetic energy on Ti, 31% on Sr and 22% on O, and moves the atoms mostly perpendicular to c."]}, "run_times": {"this_property": ["r²SCAN single point, 13 runs (7 atoms, 256 k-points): 11 to 20 s each on 4 vCPUs (AMD EPYC), summing to 3.7 min.", "r²SCAN single point, 71 runs: from 11 s (14 atoms, 128 k-points) to 28 s (28 atoms, 64 k-points) on 16 vCPUs (AMD EPYC), summing to 22 min.", "r²SCAN DFPT permittivity and Born charges with their ground state (7 atoms, 147 k-points, further k-points of its own for the field's response): 18 s on 4 vCPUs (AMD EPYC).", "phonopy, phonon spectrum and thermal properties from given force constants (7 atoms): 3 s on 4 vCPUs (AMD EPYC).", "phonopy, phonon density of states from given force constants (7 atoms): 2 s on 4 vCPUs (AMD EPYC).", "phonopy, phonon dispersion from given force constants (7 atoms): 1 s on 4 vCPUs (AMD EPYC).", "Together these used 6.1 vCPU-hours."]}}